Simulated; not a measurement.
{"formula": "CaPdGa4", "space_group": "Pmma", "property": "orbital make-up of the electronic states", "method": {"name": "r²SCAN, with Löwdin's projections of the states", "program": "our DFT code", "known_error": "In our tests on 61 crystals, our DFT code and VASP agreed within 0.05 eV on a centre and 1 point on a share nine times in ten, but another choice of orbitals often changes a share by 10 to 60% of itself, and typically moves a centre by 0.1 eV, or by 0.3 for an early metal's d and 0.7 for a metal's p."}, "notes": ["Our DFT code projects the states on free atoms' orbitals, made orthogonal by Löwdin's method, and our own script averages over energy, so counts and shares are approximate.", "A shell's centre is the mean energy of the middle 80% of its filled states, over all its element's atoms, and its marks are the means around their 10% and 90% points. Its count includes its share of the bonds, so a formally empty shell has one too.", "Energies are from the Fermi level, and states are counted down to −12 eV, or −17 for Ga 4s and Ga 4p. A shell may have gaps between its marks, so its centre is a mean and needn't be a level. Weight in a distant band can pull a mark far out, and the centre too.", "Densities of states are of both spins, and are converged to about 5%, except beside narrow peaks and in dips. Those at the Fermi level are averaged over about 0.1 eV, so beside a steep edge they take in its tail.", "The rest of the states lies in shells that aren't named, such as most elements' outer s, or in no orbital, as between the atoms. Most metals' empty p shells aren't projected on, so their neighbours' counts and shares take in part of that weight.", "The empty d shell of Ca is projected on for the shares, and not for the counts.", "The d shell of Ca is wide enough to take in part of the neighbours' states, so its weight at the Fermi level can be too high."], "caution": "The crystal's structure or ground state is in some doubt; see the notes after the results.", "values": {"filled_shells": {"Pd 4d": {"electrons_per_atom": 9.2, "centre_eV": -4.43, "lower_mark_eV": -6.1, "upper_mark_eV": -2.7}, "Ga 4s": {"electrons_per_atom": 1.2, "centre_eV": -6.49, "lower_mark_eV": -9.8, "upper_mark_eV": -1.9}, "Ga 4p": {"electrons_per_atom": 2.2, "centre_eV": -3.67, "lower_mark_eV": -8.4, "upper_mark_eV": -0.9}}, "states_at_the_fermi_level_per_eV_per_atom": 0.34, "mean_states_per_eV_per_atom_in_ranges_from_the_fermi_level": {"−1.5 to 0 eV": 0.29, "−0.3 to 0 eV": 0.28, "0 to 0.3 eV": 0.33, "0 to 1.5 eV": 0.42}, "shares_at_the_fermi_level_percent": {"Ga 4p": 43, "Ga 4s": 28, "Pd 4d": 12, "Ca 3d": 11, "the rest": 6}, "states_at_the_fermi_level_per_eV_per_atom_of_its_element": {"Ca 3d": 0.23, "Pd 4d": 0.25, "Ga 4s": 0.14, "Ga 4p": 0.22}}, "structure": {"cell": {"a": 7.713, "b": 4.087, "c": 7.076}, "sites": [["Ca", "2e", 0.25, 0, 0.3798], ["Pd", "2e", 0.25, 0, 0.7961], ["Ga", "2a", 0, 0, 0], ["Ga", "2f", 0.25, 0.5, 0.0615], ["Ga", "4j", 0.0573, 0.5, 0.6885]], "relaxed_in": "r²SCAN", "starting_structure": "a calculated one from the Alexandria database"}, "ground_state": {"method": "r²SCAN", "program": "our DFT code", "energy_above_hull_meV_per_atom": 95, "magnetic_order": "none"}, "notes_on_the_results": {"notes": ["Within 1.5 eV of the Fermi level the density of states, per eV and atom and averaged over about 0.1 eV, is highest (0.57) at +1.45 eV. Within 1.5 eV of the Fermi level it is lowest (0.16) at −0.40 eV.", "The remaining notes are on the crystal's structure and ground state.", "Another structure of this formula, one built by analogy with a form of CaPdIn₄, in space group Cmcm, lies 50 meV per atom below the crystal."]}, "run_times": {"this_property": ["Our DFT code, r²SCAN single point with density of states, 2 runs (12 atoms, 225 k-points, 1,440-point k-mesh for the density of states): 27 to 62 s each on 16 vCPUs (Intel Xeon).", "Of these, the runs added for the analysis of the shells (methods run: r²SCAN) used 17 vCPU-minutes.", "Of these, the runs added for the analysis of the Fermi level (methods run: r²SCAN) used 7.2 vCPU-minutes.", "A calculation may also rest on runs that weren't added for it."]}}